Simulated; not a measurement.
{"formula": "Ca2Rh2In3Sn", "space_group": "Cm", "property": "Bader charges", "method": {"name": "r²SCAN, with Bader's analysis of the density", "program": "our DFT code", "known_error": "In our tests on over 100 crystals, our DFT code's and VASP's mean charges of an element differed by 0.01 e in the median, and by about 0.3 e at most, in perchlorates, where our DFT code's match a calculation with all the electrons."}, "notes": ["Sites are numbered by element in the order of the structure's list, and are given only where an element's atoms differ by 0.05 e or more.", "A Bader charge is not an oxidation state: in a salt it's usually smaller, and in an alloy it also counts how the atoms share the space.", "Our own script averages the atoms' charges, and gives any maximum of the density on a bond between two like atoms of a non-metal or metalloid to those atoms.", "Electrons between the atoms, as in an electride, count as an atom's unless the density has a maximum there.", "The values leave out spin–orbit coupling."], "values": {"mean_charges_e": {"Ca": 1.38, "Rh": -1.24, "In": -0.04, "Sn": -0.17}, "charges_of_unlike_sites_e": {"In1": -0.09, "In2": 0.03, "In3": -0.06}, "mean_basin_volumes_Å3": {"Ca": 14.3, "Rh": 24.3, "In": 24.7, "Sn": 26.3}}, "structure": {"cell": {"a": 10.519, "b": 4.392, "c": 7.697, "beta": 90.32}, "sites": [["Ca", "2a", 0, 0, 0], ["Ca", "2a", 0.1293, 0, 0.5017], ["Rh", "2a", 0.2767, 0, 0.992], ["Rh", "2a", 0.8491, 0, 0.5044], ["In", "2a", 0.415, 0, 0.2988], ["In", "2a", 0.4202, 0, 0.6946], ["In", "2a", 0.7129, 0, 0.1995], ["Sn", "2a", 0.7135, 0, 0.8026]], "relaxed_in": "r²SCAN", "starting_structure": "a calculated one from the Open Quantum Materials Database"}, "ground_state": {"method": "r²SCAN", "program": "our DFT code", "energy_above_hull_meV_per_atom": 0, "magnetic_order": "none"}, "run_times": {"this_property": ["Our DFT code, r²SCAN single point with Bader charges (8 atoms, 540 k-points): 17 s on 16 vCPUs (AMD EPYC)."]}}